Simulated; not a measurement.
{"material": "Ru₂Si on Ga₂AsP(001)", "family": "semiconductors under one contact", "design": {"semiconductor": "Ga2AsP", "face": "(001)", "contact": "Ru2Si"}, "name": "Ru₂Si on Ga₂AsP(001)", "semiconductor": "Ga2AsP", "semiconductor_face": "(001)", "contact": "Ru2Si", "contact_structure": "Co₂Si type", "contact_space_group": "Pnma", "spin": "none, so any magnetic order is left out", "terminating_element": null, "segregated_element": null, "method": "Periodic cells of alternating semiconductor and contact, each with two interfaces and its own orientation of the contact, which takes the strain. The learned potential PET-MAD chose each cell's endings and arrangement. Our DFT code then relaxed all but the semiconductor's middle in r²SCAN (PAW, 480 eV). A barrier joins r²SCAN's Fermi level to the bulk's HSE06 band edges through the electrostatic potential in that middle, with spin–orbit coupling in the valence edge. It and the interface energy are means of the cell's two interfaces. The interface energy is against the bulk semiconductor and the strained contact, whose strain energy is the learned potential's, at the chemical potentials given, which are in the middle of any range that is left free, and against the pure element for any added atoms. That with no reservoir has each cell at the potentials that favour it least, of those that the two crystals allow with the difference between the two mixed elements held as given. A relaxation has settled once its forces are under 0.12 eV/Å and the next step promises under 0.03 eV, or once they are under 0.35 eV/Å and two steps have gained under 0.03 eV.", "check_against_measurements": {"summary": "The calculated electron barriers were compared with 84 published values, for cleanly laid metals and a few silicides on 16 semiconductors, and their difference between two semiconductors under one contact was 0.42 eV off (root mean square), or 0.38 eV without two partly finished cases. Diamond, SiC, GaN and ZnO were then set aside, as their barriers had been 0.6 to 1.2 eV off in separate checks of changing the contact, and on the other eleven it was 0.30 eV off, against 0.58 eV for predicting none, with barriers that were 0.16 eV too low on average, and nearly 0.4 eV on ZnS, ZnTe and CdTe. The difference between two contacts on one III–V crystal was worse than predicting none, and so was that between two nitrides or other such compounds on Si or Ge. On Ge, counting a later comparison, six of the seven contacts that were calculated under 0.35 eV measure 0.49 to 0.60. The ordered alloys, InAs, GaSb, AlSb, AlP, BP, BAs, BeTe, CdSe, the polar faces of CdS, compound contacts on any of these but Si and Ge, hole barriers, interface energies and the effect of changing the face are unchecked.", "properties": {"electron barrier": {"bar": "missed, with an error in a change of 0.42 eV, against a bar of 0.40 and 1.50 for predicting no change, once two partly finished cases are counted", "least_change_taken_as_resolved": "0.45 eV"}}, "failed": {"a barrier's change between two contacts on one III–V crystal": "an error in a change of 0.22 eV, against a bar of 0.40 and 0.17 for predicting no change", "a barrier's change between two nitrides or other such compounds on Si or Ge": "an error in a change of 0.36 eV, against a bar of 0.40 and 0.26 for predicting no change"}}, "notes": ["arsenic's chemical potential is against its layers as r²SCAN relaxed them, which lie much further apart than in grey arsenic", "every interface is clean and at 0 K; the search lets the outer 3 to 4 Å of each crystal mix, which for a reactive metal can take up most or all of the contact, as that may be only 11 Å thick", "the search is short and can miss the lowest arrangement, and the barriers have no image lowering or band bending", "the k-mesh is shifted to leave out the zone's centre, so states at a band's very edge aren't sampled; a negative barrier means that the Fermi level lies in the band, and its size is rough", "VASP supplied the band edges' small steps from the k-mesh to the true extrema, and the spin–orbit shift", "the two mixed elements' chemical potentials differ as the energies of formation of GaAs and GaP do, or as nearly as the contact allows", "Ga₂AsP is an ordered crystal, which stands for the alloy with equal parts"], "caution": "Some of these results are doubtful; see the notes after them.", "electron_barrier_eV": 1.16, "hole_barrier_eV": 0.65, "hse06_band_gap_eV": 1.81, "interface_energy_J_per_m2": 0.97, "interface_energy_with_no_reservoir_J_per_m2": 1.18, "values_are": "means over the cells", "cells_without_a_result": 0, "barrier_standard_error_eV": 0.1, "barrier_standard_error_is": "from the 0.14 eV by which such a contact's cells usually scatter", "chemical_potentials_against_the_elements_eV": {"Ga": -0.44, "As": -0.44, "P": -0.59, "Ru": -0.3, "Si": -0.6}, "cells": [{"contact_face": "(100)", "contact_strains_percent": [6.3, -1.8], "area_angstrom2": 61.8, "formula": "As19Ga35P19Ru44Si24", "electron_barrier_eV": 1.12, "hole_barrier_eV": 0.69, "interface_energy_J_per_m2": 0.68, "rough_electron_barriers_at_the_semiconductors_upper_and_lower_faces_from_the_field_in_its_middle_eV": [1.18, 1.05], "k_mesh": [4, 4, 1], "largest_force_eV_per_angstrom": 0.094, "relaxation_settled": true, "thickest_mixed_layer_angstrom": 0.0, "contact_atoms": 68, "contact_atoms_over_3.6_angstrom_from_the_semiconductors": 43, "structure_from_the_learned_potential": {"lattice_angstrom": [[7.861, 0.0, 0.0], [0.0, 7.861, 0.0], [-0.923, -3.938, 40.107]], "species": ["Si", "Si", "Si", "Si", "Ru", "Ru", "Ru", "Ru", "Ru", "Ru", "Si", "Si", "Ru", "Ru", "Si", "Si", "Ru", "Ru", "P", "P", "P", "Ga", "Ga", "Ga", "Ga", "As", "As", "As", "As", "Ga", "Ga", "Ga", "Ga", "P", "P", "P", "P", "Ga", "Ga", "Ga", "Ga", "As", "As", "As", "As", "Ga", "Ga", "Ga", "Ga", "P", "P", "P", "P", "Ga", "Ga", "Ga", "Ga", "As", "As", "As", "As", "Ga", "Ga", "Ga", "Ga", "P", "P", "P", "P", "Ga", "Ga", "Ga", "Ga", "As", "As", "As", "As", "Ga", "Ga", "Ga", "Ga", "P", "P", "P", "P", "Ga", "Ga", "Ga", "As", "As", "As", "Ru", "Ru", "Si", "Si", "Ru", "Ru", "Si", "Si", "Ru", "Ru", "Ru", "Ru", "Ru", "Ru", "Si", "Si", "Si", "Si", "Ru", "Ru", "Ru", "Ru", "Ru", "Ru", "Ru", "Ru", "Si", "Si", "Si", "Si", "Ru", "Ru", "Ru", "Ru", "Ru", "Ru", "Ru", "Ru", "Si", "Si", "Si", "Si", "Ru", "Ru", "Ru", "Ru", "Ru", "Ru", "Ru", "Ru"], "cartesian_positions_angstrom": [[2.269, 5.896, -16.621], [2.366, 1.964, -16.602], [6.242, 3.932, -16.224], [6.24, 7.861, -16.224], [0.958, 0.044, -16.084], [0.96, 3.882, -16.082], [3.666, 7.758, -15.156], [3.664, 4.037, -15.153], [7.172, 5.896, -15.002], [7.106, 1.967, -14.847], [4.396, 1.966, -14.477], [4.863, 5.897, -14.344], [1.841, 5.897, -14.181], [1.927, 1.966, -14.136], [0.367, 7.837, -13.758], [0.367, 3.962, -13.757], [5.973, 4.141, -13.102], [5.974, 7.653, -13.104], [2.628, 7.821, -13.056], [2.627, 3.978, -13.054], [5.883, 1.967, -12.851], [4.18, 7.787, -11.221], [4.181, 3.999, -11.22], [7.328, 4.022, -11.091], [7.325, 7.757, -11.092], [7.848, 1.959, -9.832], [3.948, 1.962, -9.82], [3.946, 5.893, -9.706], [0.038, 5.89, -9.67], [1.974, 1.962, -8.382], [5.889, 1.964, -8.331], [5.896, 5.894, -8.251], [2.012, 5.894, -8.254], [5.895, 0.014, -6.95], [5.895, 3.913, -6.95], [1.965, 7.884, -6.967], [1.965, 3.903, -6.967], [0.0, 0.0, -5.61], [7.861, 3.931, -5.61], [3.93, 7.862, -5.61], [3.93, 3.931, -5.61], [0.0, 1.965, -4.171], [0.0, 5.896, -4.171], [3.93, 1.965, -4.171], [3.93, 5.896, -4.171], [5.896, 1.965, -2.731], [5.896, 5.896, -2.731], [1.965, 1.965, -2.731], [1.965, 5.896, -2.731], [5.896, 0.0, -1.39], [5.896, 3.931, -1.39], [1.965, 7.862, -1.39], [1.965, 3.931, -1.39], [0.0, 0.0, -0.048], [7.861, 3.931, -0.048], [3.93, 7.862, -0.048], [3.93, 3.931, -0.048], [0.0, 1.965, 1.39], [0.0, 5.896, 1.39], [3.93, 1.965, 1.39], [3.93, 5.896, 1.39], [5.896, 1.965, 2.83], [5.896, 5.896, 2.83], [1.965, 1.965, 2.83], [1.965, 5.896, 2.83], [5.896, 0.0, 4.172], [5.896, 3.931, 4.172], [1.965, 7.862, 4.172], [1.965, 3.931, 4.172], [0.0, 0.0, 5.513], [7.861, 3.931, 5.513], [3.93, 7.862, 5.513], [3.93, 3.931, 5.513], [-0.002, 1.954, 6.959], [-0.002, 5.906, 6.961], [3.928, 1.966, 6.945], [3.928, 5.895, 6.946], [5.884, 5.873, 8.389], [1.971, 1.994, 8.391], [5.885, 1.991, 8.388], [1.972, 5.871, 8.392], [5.864, 7.863, 9.715], [5.885, 3.93, 9.723], [2.015, 7.862, 9.739], [2.009, 3.93, 9.761], [0.028, 3.934, 11.042], [0.034, 0.006, 11.081], [3.948, 3.932, 11.235], [3.944, 0.001, 11.244], [6.704, 5.889, 12.451], [6.702, 1.972, 12.451], [4.101, 5.947, 12.85], [4.101, 1.912, 12.851], [1.705, 1.958, 13.266], [1.705, 5.895, 13.265], [0.137, 3.924, 13.553], [0.138, 7.855, 13.565], [4.967, 3.928, 13.905], [5.013, 7.859, 14.001], [2.692, 3.927, 14.513], [2.684, 7.858, 14.552], [6.151, 5.868, 14.784], [6.152, 1.982, 14.785], [0.933, 5.889, 15.563], [0.934, 1.96, 15.565], [3.588, 5.892, 15.733], [3.59, 1.959, 15.729], [7.471, 3.927, 16.116], [7.463, 7.857, 16.115], [4.87, 7.855, 16.39], [4.855, 3.925, 16.362], [2.174, 7.856, 17.13], [2.182, 3.93, 17.115], [6.656, 1.968, 17.382], [6.656, 5.886, 17.384], [3.964, 1.958, 18.187], [3.969, 5.889, 18.19], [1.319, 1.961, 18.262], [1.323, 5.888, 18.275], [5.262, 7.853, 18.84], [5.268, 3.925, 18.813], [0.034, 7.853, 18.921], [0.041, 3.922, 18.922], [2.703, 7.853, 19.712], [2.704, 3.926, 19.706], [6.146, 1.964, 19.947], [6.151, 5.884, 19.957], [0.964, 1.956, 20.718], [0.963, 5.888, 20.732], [3.58, 1.958, 20.848], [3.56, 5.888, 20.869], [7.546, 7.847, 21.366], [7.545, 3.929, 21.366], [4.89, 7.847, 21.459], [4.889, 3.929, 21.459], [2.227, 7.872, 22.299], [2.227, 3.911, 22.296], [6.688, 1.958, 22.507], [6.654, 5.889, 22.526], [4.023, 1.957, 23.293], [4.023, 5.889, 23.342]]}, "structure_relaxed_in_r2scan": {"lattice_angstrom": [[7.861, 0.0, 0.0], [0.0, 7.861, 0.0], [-0.971, -3.932, 40.173]], "species": ["Si", "Si", "Si", "Si", "Ru", "Ru", "Ru", "Ru", "Ru", "Ru", "Si", "Si", "Ru", "Ru", "Si", "Si", "Ru", "Ru", "P", "P", "P", "Ga", "Ga", "Ga", "Ga", "As", "As", "As", "As", "Ga", "Ga", "Ga", "Ga", "P", "P", "P", "P", "Ga", "Ga", "Ga", "Ga", "As", "As", "As", "As", "Ga", "Ga", "Ga", "Ga", "P", "P", "P", "P", "Ga", "Ga", "Ga", "Ga", "As", "As", "As", "As", "Ga", "Ga", "Ga", "Ga", "P", "P", "P", "P", "Ga", "Ga", "Ga", "Ga", "As", "As", "As", "As", "Ga", "Ga", "Ga", "Ga", "P", "P", "P", "P", "Ga", "Ga", "Ga", "As", "As", "As", "Ru", "Ru", "Si", "Si", "Ru", "Ru", "Si", "Si", "Ru", "Ru", "Ru", "Ru", "Ru", "Ru", "Si", "Si", "Si", "Si", "Ru", "Ru", "Ru", "Ru", "Ru", "Ru", "Ru", "Ru", "Si", "Si", "Si", "Si", "Ru", "Ru", "Ru", "Ru", "Ru", "Ru", "Ru", "Ru", "Si", "Si", "Si", "Si", "Ru", "Ru", "Ru", "Ru", "Ru", "Ru", "Ru", "Ru"], "cartesian_positions_angstrom": [[2.244, 5.891, -16.682], [2.318, 1.962, -16.674], [6.285, 3.92, -16.288], [6.285, 7.865, -16.29], [0.958, 0.03, -16.083], [0.955, 3.893, -16.084], [3.652, 7.756, -15.162], [3.654, 4.028, -15.16], [7.161, 5.894, -14.998], [7.1, 1.961, -14.872], [4.385, 1.961, -14.551], [4.829, 5.893, -14.317], [1.857, 5.892, -14.194], [1.901, 1.962, -14.149], [0.37, 7.817, -13.789], [0.371, 3.968, -13.79], [5.994, 4.127, -13.08], [5.993, 7.659, -13.08], [2.619, 7.823, -13.057], [2.62, 3.962, -13.057], [5.838, 1.962, -12.899], [4.181, 7.803, -11.234], [4.181, 3.984, -11.234], [7.336, 4.021, -11.082], [7.336, 7.765, -11.082], [7.85, 1.962, -9.814], [3.931, 1.963, -9.822], [3.93, 5.894, -9.732], [0.038, 5.893, -9.669], [1.976, 1.964, -8.36], [5.875, 1.964, -8.328], [5.881, 5.894, -8.261], [2.014, 5.894, -8.244], [5.894, 0.013, -6.952], [5.894, 3.915, -6.952], [1.966, 7.883, -6.961], [1.966, 3.906, -6.961], [0.0, 0.0, -5.61], [7.861, 3.931, -5.61], [3.93, 7.862, -5.61], [3.93, 3.931, -5.61], [0.0, 1.965, -4.171], [0.0, 5.896, -4.171], [3.93, 1.965, -4.171], [3.93, 5.896, -4.171], [5.896, 1.965, -2.731], [5.896, 5.896, -2.731], [1.965, 1.965, -2.731], [1.965, 5.896, -2.731], [5.896, 0.0, -1.39], [5.896, 3.931, -1.39], [1.965, 7.862, -1.39], [1.965, 3.931, -1.39], [0.0, 0.0, -0.048], [7.861, 3.931, -0.048], [3.93, 7.862, -0.048], [3.93, 3.931, -0.048], [0.0, 1.965, 1.39], [0.0, 5.896, 1.39], [3.93, 1.965, 1.39], [3.93, 5.896, 1.39], [5.896, 1.965, 2.83], [5.896, 5.896, 2.83], [1.965, 1.965, 2.83], [1.965, 5.896, 2.83], [5.896, 0.0, 4.172], [5.896, 3.931, 4.172], [1.965, 7.862, 4.172], [1.965, 3.931, 4.172], [0.0, 0.0, 5.513], [7.861, 3.931, 5.513], [3.93, 7.862, 5.513], [3.93, 3.931, 5.513], [-0.007, 1.956, 6.962], [-0.008, 5.905, 6.962], [3.923, 1.966, 6.942], [3.923, 5.894, 6.942], [5.872, 5.868, 8.392], [1.97, 1.994, 8.396], [5.872, 1.99, 8.392], [1.97, 5.865, 8.396], [5.846, 7.859, 9.708], [5.87, 3.929, 9.723], [2.021, 7.86, 9.723], [2.017, 3.93, 9.77], [0.021, 3.929, 11.037], [0.032, -0.003, 11.075], [3.946, 3.927, 11.26], [3.949, -0.003, 11.276], [6.778, 5.886, 12.418], [6.779, 1.97, 12.415], [4.112, 5.934, 12.894], [4.111, 1.92, 12.893], [1.73, 1.966, 13.278], [1.73, 5.887, 13.279], [0.175, 3.927, 13.578], [0.193, 7.857, 13.587], [5.062, 3.927, 13.95], [5.086, 7.857, 14.012], [2.729, 3.927, 14.524], [2.714, 7.857, 14.557], [6.207, 5.877, 14.775], [6.206, 1.976, 14.771], [0.978, 5.887, 15.565], [0.978, 1.966, 15.564], [3.621, 5.891, 15.728], [3.615, 1.962, 15.734], [7.518, 3.926, 16.17], [7.524, 7.858, 16.162], [4.89, 7.859, 16.402], [4.887, 3.924, 16.387], [2.185, 7.856, 17.129], [2.193, 3.927, 17.119], [6.71, 1.959, 17.372], [6.715, 5.894, 17.381], [3.946, 1.96, 18.186], [3.959, 5.891, 18.182], [1.377, 1.961, 18.294], [1.398, 5.891, 18.305], [5.188, 7.856, 18.896], [5.196, 3.926, 18.876], [0.007, 7.852, 18.918], [0.018, 3.93, 18.917], [2.66, 7.86, 19.755], [2.667, 3.922, 19.752], [6.146, 1.964, 19.947], [6.147, 5.888, 19.964], [0.945, 1.96, 20.764], [0.939, 5.891, 20.777], [3.581, 1.96, 20.868], [3.566, 5.891, 20.849], [7.452, 7.859, 21.365], [7.45, 3.923, 21.366], [4.842, 7.851, 21.499], [4.84, 3.93, 21.5], [2.183, 7.875, 22.354], [2.183, 3.906, 22.353], [6.648, 1.961, 22.554], [6.651, 5.89, 22.56], [3.98, 1.96, 23.375], [3.995, 5.892, 23.363]]}}, {"contact_face": "(011)", "contact_strains_percent": [5.6, -0.8], "area_angstrom2": 92.7, "formula": "As24Ga54P31Ru68Si35", "electron_barrier_eV": 1.21, "hole_barrier_eV": 0.6, "interface_energy_J_per_m2": 1.25, "rough_electron_barriers_at_the_semiconductors_upper_and_lower_faces_from_the_field_in_its_middle_eV": [1.38, 1.03], "k_mesh": [6, 2, 1], "largest_force_eV_per_angstrom": 0.112, "relaxation_settled": true, "thickest_mixed_layer_angstrom": 0.2, "contact_atoms": 103, "contact_atoms_over_3.6_angstrom_from_the_semiconductors": 68, "structure_from_the_learned_potential": {"lattice_angstrom": [[3.93, 3.931, 0.0], [-11.791, 11.792, 0.0], [5.004, -3.659, 40.366]], "species": ["Si", "Si", "Si", "Ru", "Ru", "Si", "Ru", "Ru", "Ru", "Ru", "Ru", "Ru", "Ru", "Ru", "Ru", "Ru", "Ru", "Si", "Si", "Si", "Ru", "P", "Ru", "Ru", "P", "P", "P", "P", "P", "Ga", "Ga", "Ga", "Ga", "Ga", "Ga", "As", "As", "As", "As", "As", "As", "Ga", "Ga", "Ga", "Ga", "Ga", "Ga", "P", "P", "P", "P", "P", "P", "Ga", "Ga", "Ga", "Ga", "Ga", "Ga", "As", "As", "As", "As", "As", "As", "Ga", "Ga", "Ga", "Ga", "Ga", "Ga", "P", "P", "P", "P", "P", "P", "Ga", "Ga", "Ga", "Ga", "Ga", "Ga", "As", "As", "As", "As", "As", "As", "Ga", "Ga", "Ga", "Ga", "Ga", "Ga", "P", "P", "P", "P", "P", "P", "Ga", "Ga", "Ga", "Ga", "Ga", "Ga", "As", "As", "As", "As", "As", "As", "Ga", "Ga", "Ga", "Ga", "Ga", "Ga", "P", "P", "P", "P", "P", "P", "Ga", "Ga", "Ga", "Ga", "Ga", "Ga", "P", "Ru", "Ru", "Ru", "Ru", "Si", "Si", "Si", "Si", "Ru", "Ru", "Ru", "Si", "Si", "Ru", "Si", "Si", "Ru", "Ru", "Ru", "Ru", "Ru", "Ru", "Ru", "Ru", "Ru", "Ru", "Ru", "Ru", "Si", "Si", "Si", "Si", "Si", "Si", "Si", "Si", "Ru", "Ru", "Ru", "Ru", "Ru", "Ru", "Ru", "Ru", "Ru", "Ru", "Ru", "Ru", "Ru", "Ru", "Ru", "Ru", "Si", "Si", "Si", "Si", "Si", "Si", "Si", "Si", "Ru", "Ru", "Ru", "Ru", "Ru", "Ru", "Ru", "Ru", "Ru", "Ru", "Ru", "Ru", "Ru", "Ru", "Ru", "Ru", "Si", "Si", "Si", "Si"], "cartesian_positions_angstrom": [[-8.989, 13.925, -16.148], [-6.265, 10.752, -16.148], [-3.094, 8.063, -16.14], [1.397, 6.4, -16.065], [-4.674, 6.261, -16.103], [-0.48, 4.809, -16.079], [-8.405, 8.374, -16.071], [-10.614, 12.002, -15.962], [-0.976, 7.513, -15.098], [0.148, 2.64, -14.991], [-5.752, 8.616, -15.042], [-6.776, 13.402, -14.824], [-8.279, 10.952, -14.803], [-3.311, 10.117, -14.794], [-2.565, 5.05, -14.777], [2.501, 4.262, -14.684], [-9.394, 13.312, -13.929], [-5.067, 5.718, -13.879], [-7.808, 8.866, -13.867], [-1.986, 2.621, -13.828], [-0.038, 5.191, -13.742], [-11.118, 11.569, -13.702], [-3.45, 7.438, -13.652], [-5.534, 11.263, -13.522], [-4.711, 9.231, -13.144], [1.258, 3.311, -13.039], [-7.591, 12.129, -12.991], [-1.284, 7.108, -12.897], [-1.981, 4.303, -12.466], [-4.483, 11.772, -11.327], [-10.952, 11.746, -11.226], [-3.82, 7.772, -11.229], [0.032, 4.016, -11.116], [-3.901, 3.993, -11.097], [-8.504, 11.857, -10.862], [-0.003, 1.922, -9.868], [-3.897, 9.828, -9.853], [-7.901, 9.739, -9.814], [-7.853, 13.867, -9.719], [-3.973, 5.928, -9.67], [0.074, 5.947, -9.67], [-5.893, 9.77, -8.381], [1.932, 2.029, -8.339], [-5.897, 13.71, -8.283], [-1.943, 5.896, -8.282], [-1.883, 1.945, -8.283], [-2.029, 9.853, -8.268], [-5.9, 11.732, -6.977], [-9.821, 11.807, -6.989], [-1.972, 7.868, -6.96], [-5.902, 7.869, -6.951], [1.962, 3.939, -6.935], [-1.95, 3.926, -6.959], [-7.861, 7.862, -5.61], [-7.861, 11.792, -5.61], [-3.93, 3.931, -5.61], [-3.93, 7.862, -5.61], [0.0, 0.0, -5.61], [0.0, 3.931, -5.61], [-7.861, 9.827, -4.171], [-7.861, 13.758, -4.171], [-3.93, 5.896, -4.171], [-3.93, 9.827, -4.171], [0.0, 1.965, -4.171], [0.0, 5.896, -4.171], [-5.896, 13.758, -2.731], [-9.826, 13.758, -2.731], [-1.965, 9.827, -2.731], [-5.896, 9.827, -2.731], [1.965, 5.896, -2.731], [-1.965, 5.896, -2.731], [-5.896, 11.792, -1.39], [-9.826, 11.792, -1.39], [-1.965, 7.862, -1.39], [-5.896, 7.862, -1.39], [1.965, 3.931, -1.39], [-1.965, 3.931, -1.39], [-7.861, 7.862, -0.048], [-7.861, 11.792, -0.048], [-3.93, 3.931, -0.048], [-3.93, 7.862, -0.048], [0.0, 0.0, -0.048], [0.0, 3.931, -0.048], [-7.861, 9.827, 1.39], [-7.861, 13.758, 1.39], [-3.93, 5.896, 1.39], [-3.93, 9.827, 1.39], [0.0, 1.965, 1.39], [0.0, 5.896, 1.39], [-5.896, 13.758, 2.83], [-9.826, 13.758, 2.83], [-1.965, 9.827, 2.83], [-5.896, 9.827, 2.83], [1.965, 5.896, 2.83], [-1.965, 5.896, 2.83], [-5.896, 11.792, 4.172], [-9.826, 11.792, 4.172], [-1.965, 7.862, 4.172], [-5.896, 7.862, 4.172], [1.965, 3.931, 4.172], [-1.965, 3.931, 4.172], [-7.861, 7.862, 5.513], [-7.861, 11.792, 5.513], [-3.93, 3.931, 5.513], [-3.93, 7.862, 5.513], [0.0, 0.0, 5.513], [0.0, 3.931, 5.513], [-7.881, 9.818, 6.831], [-7.965, 13.795, 6.958], [-3.951, 5.894, 6.952], [-3.818, 9.792, 6.956], [0.018, 1.966, 6.979], [0.011, 5.901, 7.047], [-5.906, 9.711, 8.153], [-9.836, 9.888, 8.21], [-2.055, 6.01, 8.446], [2.056, 5.803, 8.501], [-1.864, 9.716, 8.545], [1.898, 2.07, 8.555], [-5.932, 11.732, 9.3], [-1.926, 3.967, 9.625], [-9.768, 11.764, 9.656], [-5.908, 7.878, 9.636], [-2.04, 7.813, 10.073], [2.101, 3.962, 10.116], [-4.061, 11.536, 10.644], [-7.709, 12.196, 10.702], [-4.083, 8.574, 11.023], [-7.594, 15.339, 11.242], [-0.618, 4.977, 11.253], [-2.914, 3.328, 11.644], [-8.731, 9.212, 12.217], [-1.4, 7.224, 12.432], [1.422, 4.39, 12.5], [-4.379, 10.313, 12.792], [-7.212, 13.306, 12.792], [-3.309, 5.683, 12.902], [-0.073, 2.524, 12.912], [-9.067, 11.798, 13.025], [-5.955, 8.537, 13.076], [-1.43, 4.362, 13.647], [-11.25, 12.21, 13.672], [-7.358, 10.296, 13.825], [2.737, 2.774, 13.815], [-3.032, 8.697, 13.85], [-5.315, 6.443, 13.815], [0.213, 6.085, 13.872], [-5.654, 11.978, 14.063], [-1.634, 1.694, 14.886], [-2.541, 6.674, 14.941], [-7.478, 7.625, 15.072], [-8.454, 12.614, 15.137], [-4.064, 4.26, 15.015], [0.742, 3.164, 15.092], [-9.984, 10.216, 15.237], [-5.121, 9.123, 15.28], [-2.474, 9.255, 16.173], [-8.457, 15.198, 16.125], [-0.318, 5.547, 16.129], [-6.212, 11.502, 16.272], [-4.622, 6.908, 16.184], [-10.558, 12.78, 16.241], [-1.922, 3.756, 16.106], [-7.771, 9.689, 16.236], [1.447, 4.373, 17.278], [-4.416, 10.26, 17.353], [-1.23, 7.504, 17.257], [-7.154, 13.487, 17.34], [-2.872, 5.611, 17.377], [-8.735, 11.523, 17.51], [-0.601, 2.046, 17.376], [-6.472, 7.888, 17.5], [-3.875, 8.039, 18.326], [2.031, 2.167, 18.328], [-3.011, 3.015, 18.305], [-8.887, 8.911, 18.377], [-5.43, 5.668, 18.712], [-11.339, 11.616, 18.664], [-0.643, 4.583, 18.68], [-6.542, 10.459, 18.773], [-3.9, 10.638, 19.645], [2.006, 4.78, 19.582], [-1.7, 6.951, 19.573], [-7.576, 12.886, 19.625], [-5.944, 8.281, 19.799], [-0.041, 2.397, 19.697], [-3.252, 5.097, 19.711], [-9.152, 10.981, 19.787], [0.053, 5.73, 20.734], [-5.85, 11.601, 20.812], [-2.622, 8.904, 20.768], [-8.537, 14.827, 20.738], [-4.184, 7.055, 20.887], [-10.092, 12.938, 20.859], [-1.997, 3.342, 20.832], [-7.916, 9.22, 20.907], [-5.258, 9.427, 21.85], [0.663, 3.548, 21.732], [-4.387, 4.394, 21.757], [-10.304, 10.293, 21.805], [-6.805, 7.068, 22.152], [-0.884, 1.177, 22.109], [-2.016, 5.946, 22.122], [-7.937, 11.834, 22.158], [-5.315, 12.003, 23.129], [0.616, 6.105, 23.05], [-3.011, 8.396, 23.088], [-8.93, 14.279, 23.061], [-7.344, 9.624, 23.195], [-1.463, 3.754, 23.116], [-4.632, 6.49, 23.181], [-10.468, 12.424, 23.174]]}, "structure_relaxed_in_r2scan": {"lattice_angstrom": [[3.93, 3.931, 0.0], [-11.791, 11.792, 0.0], [5.064, -3.7, 40.36]], "species": ["Si", "Si", "Si", "Ru", "Ru", "Si", "Ru", "Ru", "Ru", "Ru", "Ru", "Ru", "Ru", "Ru", "Ru", "Ru", "Ru", "Si", "Si", "Si", "Ru", "P", "Ru", "Ru", "P", "P", "P", "P", "P", "Ga", "Ga", "Ga", "Ga", "Ga", "Ga", "As", "As", "As", "As", "As", "As", "Ga", "Ga", "Ga", "Ga", "Ga", "Ga", "P", "P", "P", "P", "P", "P", "Ga", "Ga", "Ga", "Ga", "Ga", "Ga", "As", "As", "As", "As", "As", "As", "Ga", "Ga", "Ga", "Ga", "Ga", "Ga", "P", "P", "P", "P", "P", "P", "Ga", "Ga", "Ga", "Ga", "Ga", "Ga", "As", "As", "As", "As", "As", "As", "Ga", "Ga", "Ga", "Ga", "Ga", "Ga", "P", "P", "P", "P", "P", "P", "Ga", "Ga", "Ga", "Ga", "Ga", "Ga", "As", "As", "As", "As", "As", "As", "Ga", "Ga", "Ga", "Ga", "Ga", "Ga", "P", "P", "P", "P", "P", "P", "Ga", "Ga", "Ga", "Ga", "Ga", "Ga", "P", "Ru", "Ru", "Ru", "Ru", "Si", "Si", "Si", "Si", "Ru", "Ru", "Ru", "Si", "Si", "Ru", "Si", "Si", "Ru", "Ru", "Ru", "Ru", "Ru", "Ru", "Ru", "Ru", "Ru", "Ru", "Ru", "Ru", "Si", "Si", "Si", "Si", "Si", "Si", "Si", "Si", "Ru", "Ru", "Ru", "Ru", "Ru", "Ru", "Ru", "Ru", "Ru", "Ru", "Ru", "Ru", "Ru", "Ru", "Ru", "Ru", "Si", "Si", "Si", "Si", "Si", "Si", "Si", "Si", "Ru", "Ru", "Ru", "Ru", "Ru", "Ru", "Ru", "Ru", "Ru", "Ru", "Ru", "Ru", "Ru", "Ru", "Ru", "Ru", "Si", "Si", "Si", "Si"], "cartesian_positions_angstrom": [[-8.95, 13.95, -16.133], [-6.274, 10.789, -16.209], [-3.139, 8.059, -16.147], [1.37, 6.384, -16.028], [-4.69, 6.255, -16.09], [-0.508, 4.827, -16.087], [-8.398, 8.361, -16.07], [-10.578, 12.044, -15.971], [-0.99, 7.544, -15.082], [0.125, 2.634, -14.973], [-5.774, 8.657, -15.058], [-6.766, 13.446, -14.822], [-8.227, 10.95, -14.809], [-3.295, 10.083, -14.771], [-2.581, 5.041, -14.783], [2.543, 4.234, -14.696], [-9.401, 13.278, -13.925], [-5.051, 5.726, -13.856], [-7.812, 8.867, -13.878], [-1.949, 2.589, -13.787], [-0.003, 5.203, -13.738], [-11.096, 11.582, -13.707], [-3.427, 7.422, -13.604], [-5.499, 11.265, -13.467], [-4.749, 9.204, -13.143], [1.288, 3.293, -13.042], [-7.562, 12.145, -12.981], [-1.261, 7.101, -12.889], [-1.973, 4.32, -12.475], [-4.539, 11.742, -11.267], [-10.965, 11.735, -11.222], [-3.804, 7.802, -11.202], [0.026, 4.005, -11.121], [-3.878, 3.99, -11.079], [-8.549, 11.854, -10.872], [-0.016, 1.913, -9.86], [-3.902, 9.824, -9.8], [-7.888, 9.743, -9.818], [-7.868, 13.857, -9.72], [-3.962, 5.934, -9.666], [0.073, 5.939, -9.666], [-5.904, 9.775, -8.355], [1.93, 2.028, -8.328], [-5.901, 13.72, -8.288], [-1.937, 5.895, -8.272], [-1.886, 1.95, -8.276], [-2.015, 9.851, -8.25], [-5.899, 11.746, -6.973], [-9.823, 11.807, -6.981], [-1.969, 7.865, -6.95], [-5.898, 7.869, -6.942], [1.959, 3.94, -6.93], [-1.95, 3.928, -6.953], [-7.861, 7.862, -5.61], [-7.861, 11.792, -5.61], [-3.93, 3.931, -5.61], [-3.93, 7.862, -5.61], [0.0, 0.0, -5.61], [0.0, 3.931, -5.61], [-7.861, 9.827, -4.171], [-7.861, 13.758, -4.171], [-3.93, 5.896, -4.171], [-3.93, 9.827, -4.171], [0.0, 1.965, -4.171], [0.0, 5.896, -4.171], [-5.896, 13.758, -2.731], [-9.826, 13.758, -2.731], [-1.965, 9.827, -2.731], [-5.896, 9.827, -2.731], [1.965, 5.896, -2.731], [-1.965, 5.896, -2.731], [-5.896, 11.792, -1.39], [-9.826, 11.792, -1.39], [-1.965, 7.862, -1.39], [-5.896, 7.862, -1.39], [1.965, 3.931, -1.39], [-1.965, 3.931, -1.39], [-7.861, 7.862, -0.048], [-7.861, 11.792, -0.048], [-3.93, 3.931, -0.048], [-3.93, 7.862, -0.048], [0.0, 0.0, -0.048], [0.0, 3.931, -0.048], [-7.861, 9.827, 1.39], [-7.861, 13.758, 1.39], [-3.93, 5.896, 1.39], [-3.93, 9.827, 1.39], [0.0, 1.965, 1.39], [0.0, 5.896, 1.39], [-5.896, 13.758, 2.83], [-9.826, 13.758, 2.83], [-1.965, 9.827, 2.83], [-5.896, 9.827, 2.83], [1.965, 5.896, 2.83], [-1.965, 5.896, 2.83], [-5.896, 11.792, 4.172], [-9.826, 11.792, 4.172], [-1.965, 7.862, 4.172], [-5.896, 7.862, 4.172], [1.965, 3.931, 4.172], [-1.965, 3.931, 4.172], [-7.861, 7.862, 5.513], [-7.861, 11.792, 5.513], [-3.93, 3.931, 5.513], [-3.93, 7.862, 5.513], [0.0, 0.0, 5.513], [0.0, 3.931, 5.513], [-7.892, 9.819, 6.833], [-7.966, 13.794, 6.955], [-3.951, 5.896, 6.941], [-3.821, 9.794, 6.952], [0.021, 1.966, 6.973], [0.007, 5.902, 7.053], [-5.91, 9.717, 8.148], [-9.845, 9.881, 8.219], [-2.065, 6.03, 8.441], [2.062, 5.796, 8.5], [-1.866, 9.706, 8.538], [1.901, 2.088, 8.56], [-5.932, 11.727, 9.322], [-1.956, 3.972, 9.628], [-9.762, 11.768, 9.649], [-5.909, 7.873, 9.607], [-2.046, 7.81, 10.08], [2.103, 3.978, 10.118], [-4.039, 11.548, 10.627], [-7.722, 12.23, 10.702], [-4.109, 8.627, 10.979], [-7.592, 15.329, 11.206], [-0.661, 4.99, 11.258], [-2.914, 3.281, 11.66], [-8.738, 9.231, 12.169], [-1.421, 7.228, 12.421], [1.38, 4.444, 12.492], [-4.395, 10.332, 12.775], [-7.235, 13.334, 12.803], [-3.344, 5.625, 12.92], [-0.086, 2.546, 12.913], [-9.099, 11.841, 13.021], [-5.993, 8.561, 13.076], [-1.457, 4.365, 13.641], [-11.278, 12.231, 13.649], [-7.416, 10.332, 13.805], [2.723, 2.812, 13.805], [-3.046, 8.758, 13.885], [-5.313, 6.483, 13.827], [0.159, 6.098, 13.914], [-5.671, 11.999, 14.056], [-1.636, 1.725, 14.852], [-2.561, 6.699, 14.919], [-7.498, 7.659, 15.055], [-8.519, 12.65, 15.132], [-4.056, 4.289, 15.031], [0.746, 3.141, 15.102], [-9.994, 10.248, 15.223], [-5.152, 9.122, 15.257], [-2.529, 9.261, 16.182], [-8.486, 15.216, 16.118], [-0.333, 5.574, 16.14], [-6.232, 11.542, 16.26], [-4.638, 6.897, 16.201], [-10.568, 12.734, 16.303], [-1.895, 3.766, 16.137], [-7.752, 9.7, 16.23], [1.425, 4.382, 17.272], [-4.441, 10.271, 17.34], [-1.249, 7.53, 17.252], [-7.144, 13.514, 17.333], [-2.868, 5.637, 17.379], [-8.71, 11.511, 17.514], [-0.612, 2.034, 17.371], [-6.479, 7.89, 17.485], [-3.892, 8.031, 18.358], [2.031, 2.156, 18.33], [-3.008, 3.043, 18.308], [-8.869, 8.934, 18.38], [-5.431, 5.66, 18.7], [-11.347, 11.61, 18.666], [-0.643, 4.596, 18.671], [-6.506, 10.474, 18.76], [-3.882, 10.66, 19.633], [1.992, 4.779, 19.566], [-1.689, 6.962, 19.566], [-7.578, 12.883, 19.609], [-5.92, 8.276, 19.793], [-0.028, 2.387, 19.691], [-3.224, 5.085, 19.715], [-9.15, 10.965, 19.798], [0.074, 5.727, 20.737], [-5.825, 11.606, 20.811], [-2.631, 8.888, 20.749], [-8.535, 14.808, 20.734], [-4.176, 7.004, 20.913], [-10.071, 12.908, 20.872], [-1.969, 3.32, 20.84], [-7.876, 9.218, 20.924], [-5.229, 9.386, 21.847], [0.678, 3.522, 21.746], [-4.362, 4.372, 21.773], [-10.272, 10.254, 21.834], [-6.789, 7.032, 22.145], [-0.859, 1.137, 22.106], [-1.972, 5.924, 22.106], [-7.901, 11.819, 22.157], [-5.291, 11.977, 23.13], [0.669, 6.085, 23.058], [-2.998, 8.341, 23.062], [-8.917, 14.252, 23.069], [-7.298, 9.61, 23.2], [-1.413, 3.724, 23.118], [-4.613, 6.436, 23.207], [-10.433, 12.37, 23.165]]}}], "notes_on_the_results": {"notes": ["in cell 1 the two interfaces together are rich in the semiconductor's anions, as the search could choose among a face's endings and add atoms; a real contact with fewer to draw on could have another barrier", "the search could add or remove atoms at the chemical potentials given, as if from a reservoir, and the interface energy includes what that gained; had the two crystals been their only source, with pure elements left over or the alloy's proportions shifted, the same cells would give 1.18 J/m², or less if those elements reacted in turn", "along (001) this ordered alloy is a stack of pure planes, and the search tried only three of each face's four endings, so which parent compound's layer meets the contact, and a surplus of up to a plane, may come from that limit or from only a slight preference"]}, "run_times": ["structure search with the learned potential PET-MAD, 3 runs (141 to 212 atoms): 438 to 1,402 s each on 16 vCPUs (AMD EPYC, Intel Xeon).", "r²SCAN relaxation in our DFT code, 2 runs (141 to 212 atoms): 354 to 453 s each on 16 vCPUs (AMD EPYC).", "r²SCAN single point in our DFT code (141 atoms): 845 s on 16 vCPUs (AMD EPYC).", "r²SCAN single point in our DFT code (212 atoms): 627 s on 60 vCPUs (Intel Xeon)."]}